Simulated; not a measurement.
{"formula": "Fr2NpS3", "space_group": "C2/c", "property": "effective masses", "method": {"name": "r²SCAN+rVV10 without spin–orbit coupling or phonons, as the bare bands' conductivity masses, averaged over each edge's carriers at 300 K", "program": "The DFT code and BoltzTraP2 26.3.1", "known_error": "We have no test on magnets or on bands as narrow as its electrons', whose masses depend strongly on the functional, and whose real carriers often hop as small polarons."}, "notes": ["A carrier's mass is the harmonic mean over directions.", "The distance to the next band is the least at one k-point, among the states within 0.1 eV of the edge.", "A density-of-states mass is that of one band with both spins which would hold as many carriers.", "The moments are held in their order, which a real crystal may have lost at 300 K. Another order, even of nearly the same energy, can halve or double a heavy mass.", "Values are capped at 50 mₑ. A heavier mass is only rough, and the interpolation's noise can make it far too light.", "In reality an actinide's 5f bands are much changed by spin–orbit coupling and by correlation, which are left out, so the figures for any edge that is made of them are only a rough guide.", "Coordinates of k are in the reciprocal axes of the conventional cell.", "The remaining notes are on the crystal's structure and ground state.", "Nearly all the compounds of Fr from which the hull is built are copies of like elements' compounds, so a missing competing phase is likelier than usual.", "A partly filled 5f shell has several states in r²SCAN, and a calculation can end in one that is up to 0.1 eV per atom above the lowest, with another gap and another ranking of the magnetic orders. An order of the 5f electrons can distort a crystal far more here than it really does: in our tests it strained a cubic one by 3.5%.", "The ground state's moments on neptunium are the spins alone, without the orbital moments that spin–orbit coupling brings. The real moments on neptunium, and their order, may be quite different, or they may vanish.", "r²SCAN puts the filled 5f levels of neptunium too high and the empty ones too low, so the real gap may be much wider than r²SCAN's.", "r²SCAN+rVV10 can choose the wrong magnetic order, or give one to a crystal that really has none."], "caution": "Some of these results are doubtful; see the notes after them.", "values": {"electron_mass_mₑ": 7.8, "electron_masses_by_direction_mₑ": {"along c": 2.7, "normal to the bc plane": "over 50", "along b": "over 50"}, "electron_density_of_states_mass_mₑ": 11, "effective_density_of_conduction_states_at_300_K_per_cm3": 9.4e+20, "conduction_bottom_at": "near k = (0.07, 0.07, −0.33)", "distance_to_the_next_conduction_band_of_its_spin_eV": 0.0, "distance_to_the_conduction_bottom_of_the_other_spin_eV": 1.05, "hole_mass_mₑ": 2.9, "hole_masses_by_direction_mₑ": {"along c": 0.97, "normal to the bc plane": "over 50", "along b": "over 50"}, "hole_density_of_states_mass_mₑ": 5.0, "effective_density_of_valence_states_at_300_K_per_cm3": 2.8e+20, "valence_top_at": "zone-boundary point k = (1, 0, 0)", "distance_to_the_next_valence_band_of_its_spin_eV": 0.56, "distance_to_the_valence_top_of_the_other_spin_eV": 1.03}, "structure": {"cell": {"a": 13.064, "b": 9.413, "c": 7.292, "beta": 92.27}, "sites": [["Fr", "8f", 0.157, 0.1573, 0.2237], ["Np", "4e", 0, 0.5852, 0.25], ["S", "4e", 0, 0.8517, 0.25], ["S", "8f", 0.1337, 0.4769, 0.4968]], "relaxed_in": "r²SCAN+rVV10", "starting_structure": "a guess, made by putting other elements into another crystal's structure, with its cell estimated from like compounds, by learned potentials and a fit to DFT's volumes"}, "ground_state": {"method": "r²SCAN+rVV10", "program": "dft", "energy_above_hull_meV_per_atom": 0, "magnetic_order": "ferromagnetic", "kind_of_order_is_decided_in_this_method": false}, "notes_on_the_results": {"notes": ["Electrons, whose edge lies at a point near k = (0.07, 0.07, −0.33): 2.73 mₑ along c, 100 normal to the bc plane and 160 along b, with a harmonic mean of 7.84. Their density-of-states mass, that of one band with both spins which would hold as many carriers as all their valleys do, is 11.2 mₑ. At the edge's own wavevector, the next band of its spin lies 0.15 eV higher. Among the states within 0.1 eV of the edge, that vertical distance falls to zero. The other spin's edge lies about 1.05 eV higher.", "Holes, whose edge lies at the zone-boundary point k = (1, 0, 0): 0.97 mₑ along c, 180 normal to the bc plane and 940 along b, with a harmonic mean of 2.88. Their density-of-states mass, that of one band with both spins which would hold as many carriers as all their valleys do, is 4.98 mₑ. At the edge's own wavevector, the next band of its spin lies 0.68 eV lower. Among the states within 0.1 eV of the edge, that vertical distance falls to about 0.56 eV. The other spin's edge lies about 1.03 eV lower.", "The gap of these bands, 0.64 eV, is well under HSE06's, 2.04, so their edges may be other states than the real ones, or have other shapes.", "The remaining notes are on the crystal's structure and ground state.", "The crystal's relaxation began in space group Cmcm with 12 atoms in the primitive cell, and didn't keep that symmetry.", "The magnetic order is undecided, since an order that lay near or below parallel spins in rougher runs has no final run on this structure.", "The gap depends on the magnetic order: on the k-points of the final runs in r²SCAN+rVV10, an order with opposed spins at +9.5 meV per Np has a gap about 0.4 eV wider than the given order's."]}, "run_times": {"this_property": ["r²SCAN+rVV10 single point with band energies, 6 runs (12 atoms, 96 k-points, spin-polarised): from 91 s (bands at 61 k-points) to 3.8 min (bands at 306 k-points) on 16 vCPUs, summing to 16 min.", "BoltzTraP2, band interpolation and Boltzmann transport (12 atoms, 7 bands, 597 irreducible k-points): 6 s on 4 vCPUs (Intel Xeon).", "Together these used 4.2 vCPU-hours."]}}